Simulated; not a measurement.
{"title": "O in place of P, by its depth in H-covered GaP(001)-2×2", "sort": "surface segregation", "process": "epitaxy on GaP from the vapour, or its doping, pretreatment or contamination", "equation": "O (deep) + P (shallow) → O (shallow) + P (deep)", "surface": "H-covered GaP(001)-2×2: rows of P dimers. One atom of each dimer bears H.", "series": [{"series": "surface segregation, as the dopant changes (its sublattice: anion sites; crystal: GaP; face: (001)-2×2; cover: H)", "what_changes": "the dopant", "here": "O"}, {"series": "surface segregation, as the crystal changes (dopant: O; its sublattice: anion sites; face: (001)-2×2; cover: H)", "what_changes": "the crystal", "here": "GaP"}], "method": {"slab": "The slab has 15 atomic layers, and was built at the bulk's r²SCAN+rVV10 lattice constants. Its lowest two layers are held, as is the underside's ending of H on three dangling bonds in four. The top's reconstruction and cover were chosen, and weren't tested against others. The dopant was relaxed from the lattice's sites, and from those with four neighbours in the lattice also with one bond stretched. No other form, such as an interstitial, was searched for. For this record DFT relaxed all but the 28 held atoms of the slab's 136 (Ga₅₆P₆₃H₁₆O), in a periodic cell of 10.87 by 10.87 Å at 90° (1.18 nm²) that is 32.5 Å high.", "dft": "Plane-wave PAW DFT in our DFT code, with a cutoff of 540 eV (around which the plane waves fade out), a 2×2 mesh of k-points shifted from Γ by 0.5 and 0.5 of a step, Gaussian smearing of 0.02 eV and a dipole correction. Structures were converged on r²SCAN+rVV10's own forces, to 0.03 eV/Å unless a doubt says otherwise, by our optimiser, in which a learned potential only chooses the next point. Each energy is then a single point with a search for lower electronic states, magnetic ones included. The values in HSE06-D3(BJ), rev-vdW-DF2 and RPBE are such single points on r²SCAN+rVV10's structures, and not those methods' own minima or saddles. RPBE has no dispersion term, so can put a state that dispersion binds, as it does a large adsorbed molecule, far too high. The values on a finer k-mesh are single points on the same structures.", "search": "Each slab was relaxed by DFT from the built lattice, with no search for rebuilt forms, so a lower form may exist.", "warnings": "The optimiser's points go through the program's interface for dynamics, which can warn of a trajectory's energy whenever the search jumps to an unrelated structure. A real change of electronic state at a given structure shows against its single point, and is then listed as a doubt."}, "known_errors": ["This sort of step missed our check against measurements. Against 6 measured segregation enthalpies on Si(001) and Ge(001), r²SCAN+rVV10 was off by 0.29 eV on average (53% of their mean size), and too low in 4. On the same structures the error was 0.30 eV (53%) in HSE06-D3(BJ), 0.26 eV (47%) in rev-vdW-DF2, 0.28 eV (51%) in RPBE. Of 9 differences over 0.3 eV between those cases, r²SCAN+rVV10 had the right sign in 8, and was off by 0.39 eV (72%) on average. The references are all one laboratory's, from growth that may not have reached equilibrium, and no compound was checked.", "On our structures, mostly of non-metals, VASP's single points repeated 133 of r²SCAN+rVV10's barriers to 0.008 eV on average (1% of their mean size), and 159 reaction energies to 0.012 eV (1%). A finer k-mesh moved such values by under 0.01 eV on average (under 1%), and by 0.17 eV at most.", "Segregation energies can depend more on the k-mesh than that average, where the dopant gives a carrier. A dopant can also give its carrier to the surface's own states, and its energy then needn't have levelled off by the deep reference's layer.", "Energies are electronic ones, extrapolated to no smearing, with no zero-point, thermal or entropy terms and no spin–orbit coupling. They hold for this slab and coverage, and the slab's size wasn't varied for this case."], "doubts": ["Some of these results are doubtful; see the notes after them."], "values": [{"quantity": "segregation energy to the top atomic layer (a covered site)", "definition": "The neutral slab's energy with the O atom there, less that with it in the ninth atomic layer, so it's negative where the shallower site is favoured. There is one O atom to 118 Å² of the face, so neither state is the dilute bulk's. Where a layer has several such sites, the lowest counts. In a covered site the O atom starts bonded to that site's H.", "eV": {"r²SCAN+rVV10": -1.3, "HSE06-D3(BJ)": -1.51, "rev-vdW-DF2": -1.07, "RPBE": -1.17, "r²SCAN+rVV10 on a finer k-mesh": -1.3}, "agreement": "The slab's 3 methods with dispersion agree on the sign, and span 0.44 eV, or 34% of r²SCAN+rVV10's value. RPBE, without dispersion, has the same sign as r²SCAN+rVV10."}, {"quantity": "segregation energy to the top atomic layer (a threefold site next to one anion)", "definition": "As for the value before, at this site.", "eV": {"r²SCAN+rVV10": -0.87, "HSE06-D3(BJ)": -0.96, "rev-vdW-DF2": -0.66, "RPBE": -0.69, "r²SCAN+rVV10 on a finer k-mesh": -0.87}, "agreement": "The slab's 3 methods with dispersion agree on the sign, and span 0.30 eV, or 34% of r²SCAN+rVV10's value. RPBE, without dispersion, has the same sign as r²SCAN+rVV10."}, {"quantity": "segregation energy to the third atomic layer", "definition": "As for the value before, at this site.", "eV": {"r²SCAN+rVV10": -0.56, "HSE06-D3(BJ)": -0.59, "rev-vdW-DF2": -0.59, "RPBE": -0.49, "r²SCAN+rVV10 on a finer k-mesh": -0.57}, "agreement": "The slab's 3 methods with dispersion agree on the sign, and span 0.03 eV, or 5% of r²SCAN+rVV10's value. RPBE, without dispersion, has the same sign as r²SCAN+rVV10."}, {"quantity": "segregation energy to the fifth atomic layer", "definition": "As for the value before, at this site.", "eV": {"r²SCAN+rVV10": -0.28, "HSE06-D3(BJ)": -0.27, "rev-vdW-DF2": -0.22, "RPBE": -0.27, "r²SCAN+rVV10 on a finer k-mesh": -0.28}, "agreement": "The slab's 3 methods with dispersion agree on the sign, and span 0.06 eV, or 21% of r²SCAN+rVV10's value. RPBE, without dispersion, has the same sign as r²SCAN+rVV10."}, {"quantity": "segregation energy to the seventh atomic layer", "definition": "As for the value before, at this site.", "eV": {"r²SCAN+rVV10": -0.02, "HSE06-D3(BJ)": -0.03, "rev-vdW-DF2": -0.14, "RPBE": -0.08, "r²SCAN+rVV10 on a finer k-mesh": -0.04}, "agreement": "The slab's 3 methods with dispersion agree on the sign, and span 0.12 eV."}], "states": {"about": "All of these are r²SCAN+rVV10's, unless a key names another method. An atom's number is its place in the cell, and a bonded neighbour is any atom within about 1.3 times the sum of the covalent radii, which at a saddle can be a mere contact. Bader's charges are left out where their basins were doubtful, and on a slab with covalent bonds between like atoms, where their signs can mislead. Löwdin's are on another scale, and are too positive by the electrons that their orbitals miss, as their mean shows. Atoms' moments are Hirshfeld's. A slab's gap and edges are those of the whole thin slab at its k-points, surface states and underside included, so they aren't the material's own. Those points omit Γ, so they can overstate even the slab's gap, and serve only to compare states. The dipole is the whole cell's, and is positive where its positive end is on top.", "each": [{"state": "O in the top atomic layer (a covered site)", "formula": "Ga₅₆P₆₃H₁₆O", "forms_relaxed_by_dft": 1, "bonded_neighbours_Å": {"O4": "H135 0.97, Ga14 2.02, Ga12 2.02"}, "loewdin_charges_e": {"O4": -0.67, "mean of all atoms": 0.03}, "moments_muB": {"cell": 1.0, "P5": 0.74}, "gap_eV": {"r²SCAN+rVV10": 0.81, "HSE06-D3(BJ)": 1.35}, "band_edges_from_the_vacuum_eV": {"r²SCAN+rVV10": {"highest_filled": -5.27, "lowest_empty": -4.46}, "HSE06-D3(BJ)": {"highest_filled": -5.54, "lowest_empty": -4.2}}, "dipole_e_Å": -0.32, "positions_Å": "O4 6.72 4.24 25.31; Ga12 5.42 2.90 24.53; Ga14 8.06 5.53 24.53; H135 6.24 4.71 26.02"}, {"state": "O in the top atomic layer (a threefold site next to one anion)", "formula": "Ga₅₆P₆₃H₁₆O", "forms_relaxed_by_dft": 1, "bonded_neighbours_Å": {"O5": "Ga16 1.82, Ga13 1.82"}, "loewdin_charges_e": {"O5": -0.74, "mean of all atoms": 0.03}, "moments_muB": {"cell": 1.0, "P4": 0.64}, "gap_eV": {"r²SCAN+rVV10": 0.33, "HSE06-D3(BJ)": 0.79}, "band_edges_from_the_vacuum_eV": {"r²SCAN+rVV10": {"highest_filled": -5.19, "lowest_empty": -4.86}, "HSE06-D3(BJ)": {"highest_filled": -5.44, "lowest_empty": -4.66}}, "dipole_e_Å": -0.27, "positions_Å": "O5 4.23 6.73 25.38; Ga13 3.05 5.59 24.58; Ga16 5.36 7.91 24.58"}, {"state": "O in the third atomic layer", "formula": "Ga₅₆P₆₃H₁₆O", "forms_relaxed_by_dft": 4, "bonded_neighbours_Å": {"O19": "Ga27 2.07, Ga30 2.07, Ga13 2.09, Ga12 2.09"}, "loewdin_charges_e": {"O19": -0.65, "mean of all atoms": 0.03}, "moments_muB": {"cell": 1.0}, "gap_eV": {"r²SCAN+rVV10": 0.14, "HSE06-D3(BJ)": 0.41}, "band_edges_from_the_vacuum_eV": {"r²SCAN+rVV10": {"highest_filled": -3.74, "lowest_empty": -3.59}, "HSE06-D3(BJ)": {"highest_filled": -3.75, "lowest_empty": -3.34}}, "dipole_e_Å": -0.23, "positions_Å": "Ga12 5.18 2.91 24.28; Ga13 3.06 5.33 24.28; O19 4.12 4.12 22.94; Ga27 2.89 2.89 21.83; Ga30 5.35 5.35 21.83"}, {"state": "O in the fifth atomic layer", "formula": "Ga₅₆P₆₃H₁₆O", "forms_relaxed_by_dft": 4, "bonded_neighbours_Å": {"O36": "Ga30 1.95, Ga46 1.97, Ga44 1.97"}, "loewdin_charges_e": {"O36": -0.67, "mean of all atoms": 0.03}, "moments_muB": {"cell": 1.0, "Ga28": 0.4}, "gap_eV": {"r²SCAN+rVV10": 0.79, "HSE06-D3(BJ)": 1.1}, "band_edges_from_the_vacuum_eV": {"r²SCAN+rVV10": {"highest_filled": -4.48, "lowest_empty": -3.69}, "HSE06-D3(BJ)": {"highest_filled": -4.55, "lowest_empty": -3.45}}, "dipole_e_Å": -0.3, "positions_Å": "Ga30 5.63 5.32 21.47; O36 6.59 4.37 20.07; Ga44 5.60 2.91 19.18; Ga46 8.05 5.36 19.18"}, {"state": "O in the seventh atomic layer", "formula": "Ga₅₆P₆₃H₁₆O", "forms_relaxed_by_dft": 4, "bonded_neighbours_Å": {"O50": "Ga42 2.10, Ga44 2.11, Ga58 2.13, Ga60 2.13"}, "loewdin_charges_e": {"O50": -0.64, "mean of all atoms": 0.03}, "moments_muB": {"cell": 1.0}, "gap_eV": {"r²SCAN+rVV10": 0.22, "HSE06-D3(BJ)": 0.49}, "band_edges_from_the_vacuum_eV": {"r²SCAN+rVV10": {"highest_filled": -3.94, "lowest_empty": -3.71}, "HSE06-D3(BJ)": {"highest_filled": -3.96, "lowest_empty": -3.47}}, "dipole_e_Å": -0.23, "positions_Å": "Ga42 8.04 0.20 18.97; Ga44 5.63 2.60 18.97; O50 6.84 1.40 17.74; Ga58 5.60 0.17 16.51; Ga60 8.07 2.64 16.52"}, {"state": "O in the ninth atomic layer", "formula": "Ga₅₆P₆₃H₁₆O", "forms_relaxed_by_dft": 4, "bonded_neighbours_Å": {"O68": "Ga60 1.97, Ga76 1.98, Ga78 1.99"}, "loewdin_charges_e": {"O68": -0.67, "mean of all atoms": 0.03}, "moments_muB": {"cell": 1.0, "Ga62": 0.35}, "gap_eV": {"r²SCAN+rVV10": 0.63, "HSE06-D3(BJ)": 0.93}, "band_edges_from_the_vacuum_eV": {"r²SCAN+rVV10": {"highest_filled": -4.35, "lowest_empty": -3.72}, "HSE06-D3(BJ)": {"highest_filled": -4.41, "lowest_empty": -3.48}}, "dipole_e_Å": -0.29, "positions_Å": "Ga60 8.06 2.89 16.16; O68 7.12 3.83 14.70; Ga76 5.66 2.86 13.77; Ga78 8.08 5.30 13.78"}]}, "notes_on_the_results": {"doubts": ["The slab is bonded otherwise in the state “O in the top atomic layer (a covered site)” than in “O in the ninth atomic layer” (Ga62–P68 formed, and O4–P5 parted), so the energy between them includes that rebuilding.", "The slab is bonded otherwise in the state “O in the top atomic layer (a threefold site next to one anion)” than in “O in the ninth atomic layer” (Ga62–P68 formed, and P4–O5 parted), so the energy between them includes that rebuilding.", "The slab is bonded otherwise in the state “O in the third atomic layer” than in “O in the ninth atomic layer” (Ga62–P68 formed), so the energy between them includes that rebuilding.", "The slab is bonded otherwise in the state “O in the fifth atomic layer” than in “O in the ninth atomic layer” (Ga62–P68 formed, and Ga28–O36 parted), so the energy between them includes that rebuilding.", "The slab is bonded otherwise in the state “O in the seventh atomic layer” than in “O in the ninth atomic layer” (Ga62–P68 formed), so the energy between them includes that rebuilding.", "In the state “O in the top atomic layer (a covered site)”, O4–P5 has opened to 3.43 Å, so the dopant doesn't have all of that site's bonds.", "In the state “O in the top atomic layer (a threefold site next to one anion)”, P4–O5 has opened to 3.52 Å, so the dopant doesn't have all of that site's bonds.", "In the state “O in the fifth atomic layer”, Ga28–O36 has opened to 3.08 Å, so the dopant doesn't have all of that site's bonds."]}, "run_times": ["r²SCAN+rVV10 relaxation in our DFT code, with the learned potential PET-MAD choosing the steps, 18 runs (136 atoms): 433 to 3,239 s each on 16 vCPUs (AMD EPYC, Intel Xeon).", "r²SCAN+rVV10 single point in our DFT code, with a search for lower electronic states, 18 runs (136 atoms): 256 to 1,097 s each on 16 vCPUs (AMD EPYC, Intel Xeon).", "rev-vdW-DF2 single point in our DFT code, with a search for lower electronic states, 6 runs (136 atoms): 288 to 716 s each on 16 vCPUs (AMD EPYC, Intel Xeon).", "RPBE single point in our DFT code, with a search for lower electronic states, 6 runs (136 atoms): 158 to 729 s each on 16 vCPUs (AMD EPYC, Intel Xeon).", "HSE06-D3(BJ) single point in our DFT code, with a search for lower electronic states, 6 runs (136 atoms): 29 to 34 s each on one H100.", "r²SCAN+rVV10 single point in our DFT code, with a search for lower electronic states, 6 runs (136 atoms): 387 to 602 s each on 60 vCPUs (AMD EPYC)."]}